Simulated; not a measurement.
{"formula": "MgPd9Cu2", "space_group": "P4/mmm", "property": "plasma frequency and Fermi velocity", "method": {"name": "r²SCAN", "program": "The DFT code and BoltzTraP2 26.3.1", "known_error": "In our tests on 28 metals, its plasma frequencies missed the measured ones by 13% in the median and were mostly too high, most of all in the magnets Fe and FeSn, at 1.7 and 2.6 times the measured."}, "notes": ["BoltzTraP2 interpolated the bands from 13536 irreducible k-points. The sums over the Fermi surface are at 300 K, without spin–orbit coupling. The plasma frequency is Drude's, unscreened. All electrons are taken to have one mean free path λ, which isn't calculated. Correlations that make electrons heavier are left out."], "structure": {"cell": {"a": 3.864, "c": 11.631}, "sites": [["Mg", "1a", 0, 0, 0], ["Pd", "1c", 0.5, 0.5, 0], ["Pd", "2e", 0, 0.5, 0.5], ["Pd", "2h", 0.5, 0.5, 0.3363], ["Pd", "4i", 0, 0.5, 0.1726], ["Cu", "2g", 0, 0, 0.3366]], "relaxed_in": "r²SCAN", "starting_structure": "a calculated one from the Alexandria database"}, "values": {"plasma_frequency_eV": 5.41, "rms_fermi_velocity_1e5_m_per_s": 3.87, "resistivity_times_mean_free_path_1e-16_ohm_m2": 8.16, "lowest_plasma_frequency_eV": 5.06, "highest_plasma_frequency_eV": 5.58, "resistivity_times_mean_free_path_along_best_axis_1e-16_ohm_m2": 7.76, "resistivity_times_mean_free_path_along_worst_axis_1e-16_ohm_m2": 9.1}, "ground_state": {"method": "r²SCAN", "program": "dft", "energy_above_hull_meV_per_atom": 21, "magnetic_order": "none"}, "notes_on_the_results": {"notes": ["The plasma frequency is 5.58 eV in the ab plane and 5.06 along c, with a root mean square of 5.41. On their own k-mesh, these sums have 1.08 states per eV and atom at the Fermi level.", "The resistivity times λ is 7.76 × 10⁻¹⁶ Ω m² in the ab plane and 9.10 along c, with a harmonic mean of 8.16."]}, "run_times": {"this_property": ["r²SCAN single point with band energies (12 atoms, 256 k-points, bands at 56 k-points): 23 s on 4 vCPUs (Intel Xeon).", "r²SCAN single point with band energies, 40 runs (12 atoms, 256 k-points): from 14 s (bands at 126 k-points) to 34 s (bands at 713 k-points) on 16 vCPUs, summing to 16 min.", "BoltzTraP2, band interpolation and Boltzmann transport, 5 runs (12 atoms): from 7 s (9 bands, 56 irreducible k-points) to 29 s (11 bands, 1,836 irreducible k-points) on 4 vCPUs (Intel Xeon), summing to 74 s.", "BoltzTraP2, band interpolation and Boltzmann transport, 2 runs (12 atoms, 11 bands): 2.4 min (5,066 irreducible k-points) and 17 min (13,536 irreducible k-points) on 32 vCPUs.", "Together these used 15 vCPU-hours."]}}